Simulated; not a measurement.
{"formula": "C14H16AlNS2", "space_group": "P-1", "property": "refractive index and optical absorption", "method": {"name": "r²SCAN+rVV10 by independent particles, moved to HSE06's gap, without excitons, local fields, phonons or spin–orbit coupling", "program": "dft", "known_error": "In our tests on three crystals of molecules or rare-gas atoms the refractive index was 6 to 9% too high, partly because their relaxed cells are denser than the measured ones."}, "notes": ["Local fields, which are strong in a molecule or a molecular ion, would lower the index most along its bonds, and can halve the birefringence.", "The onsets rest on HSE06's gap, which is too narrow in such crystals, and leave out excitons, which lower a real edge and so take back much of that error, or reverse it. In our two tests, that gap lay 0.3 and 0.4 eV above the measured edge of absorption.", "Coordinates of k are in the reciprocal axes of the conventional cell.", "The remaining notes are on the crystal's structure and ground state.", "In a crystal of molecules, the gap in r²SCAN+rVV10 was typically 35 to 45% narrower than by G₀W₀ in our tests."], "values": {"refractive_index_at_long_wavelengths": 1.86, "electronic_permittivity": 3.46, "refractive_index_at_589_nm": 1.95, "refractive_index_at_589_nm_by_polarisation": {"at 41° from a": 1.63, "at 48° from b": 1.94, "at 22° from c": 2.23}, "birefringence_at_long_wavelengths": 0.475, "birefringence_at_589_nm": 0.604, "abbe_number": 11, "onset_of_direct_absorption_at_1_per_μm_eV": 3.45, "onset_above_band_gap_eV": 0.0, "onset_of_direct_absorption_at_10_per_μm_eV": 3.5, "direct_absorption_at_589_nm_per_μm": 0, "efficiency_of_an_ideal_solar_cell_0.5_μm_thick_by_direct_absorption_percent": 1.5}, "structure": {"cell": {"a": 8.129, "b": 8.98, "c": 10.216, "alpha": 88.42, "beta": 83.54, "gamma": 70.83}, "sites": [["N", "2i", 0.0511, 0.2191, 0.3869], ["H", "2i", 0.0179, 0.3682, 0.8842], ["H", "2i", 0.043, 0.9614, 0.813], ["H", "2i", 0.183, 0.1614, 0.0254], ["H", "2i", 0.2202, 0.4899, 0.2507], ["H", "2i", 0.214, 0.8529, 0.2618], ["H", "2i", 0.2047, 0.9207, 0.0281], ["H", "2i", 0.1863, 0.3377, 0.0911], ["H", "2i", 0.2701, 0.1473, 0.7894], ["H", "2i", 0.2941, 0.0654, 0.5571], ["H", "2i", 0.3571, 0.8424, 0.3805], ["H", "2i", 0.3847, 0.1899, 0.0388], ["H", "2i", 0.3819, 0.6241, 0.0604], ["H", "2i", 0.4368, 0.8231, 0.2128], ["H", "2i", 0.4319, 0.3216, 0.3291], ["H", "2i", 0.4181, 0.8628, 0.7142], ["H", "2i", 0.4751, 0.1725, 0.4469], ["Al", "2i", 0.2817, 0.1186, 0.2684], ["C", "2i", 0.0261, 0.3354, 0.7818], ["C", "2i", 0.0544, 0.2469, 0.5196], ["C", "2i", 0.0922, 0.6304, 0.4239], ["C", "2i", 0.0995, 0.6933, 0.6541], ["C", "2i", 0.1071, 0.5844, 0.2931], ["C", "2i", 0.1219, 0.8487, 0.8482], ["C", "2i", 0.154, 0.7097, 0.78], ["C", "2i", 0.1694, 0.2099, 0.7279], ["C", "2i", 0.1845, 0.164, 0.5976], ["C", "2i", 0.2098, 0.8273, 0.9617], ["C", "2i", 0.2524, 0.2098, 0.0893], ["C", "2i", 0.3073, 0.6728, 0.9793], ["C", "2i", 0.3252, 0.8885, 0.2827], ["C", "2i", 0.4553, 0.1952, 0.3433], ["S", "2i", 0.2411, 0.5624, 0.538], ["S", "2i", 0.2927, 0.5529, 0.8576]], "relaxed_in": "r²SCAN+rVV10", "starting_structure": "a measured one from the Crystallography Open Database"}, "ground_state": {"method": "r²SCAN+rVV10", "program": "dft", "energy_above_hull_meV_per_atom": 232, "magnetic_order": "none"}, "notes_on_the_results": {"notes": ["Every transition is moved up by 0.74 eV, which makes the least direct gap 3.45 eV, as in HSE06. That is also its band gap.", "The transition across r²SCAN+rVV10's least direct gap, at the zone-boundary point k = (0.5, 0.5, 0), is weak: its Kane energy 2|p|²/m is 0.80 eV, as a mean over polarisations. The first transition at that point whose mean Kane energy is 1 eV or more lies 0.29 eV higher. But absorption is strong just above that gap, so the transition across the least direct gap doesn't describe the edge.", "Some polarisation reaches 1 per μm at 3.45 eV, and at 3.55 eV all of them do, a spread of 0.11 eV. The first polarisation lies at 35° from c and the last at 23° from b, 85° apart.", "Up to 10 eV, the mean ε₂, smoothed by 0.1 eV, has 6 peaks, of which the lowest in energy and the most prominent are 5.7 at 3.8 eV, 2.6 at 6.1 eV, 2.1 at 6.6 eV and 2.1 at 8.2 eV.", "The remaining notes are on the crystal's structure and ground state.", "Its volume ends 7% smaller than in the measured structure from which it began. The calculation leaves out thermal and zero-point expansion."]}, "run_times": {"this_property": ["HSE06 single point with band energies (68 atoms, 18 k-points, bands at 6 k-points): 26 s on 32 vCPUs (Intel Xeon).", "r²SCAN+rVV10 single point with independent-particle optics (68 atoms, 30 k-points, 259 bands, k·p interpolation between the k-points): 57 s on 16 vCPUs (Intel Xeon).", "r²SCAN+rVV10 single point with independent-particle optics (68 atoms, 30 k-points, 1 k-point for the optics, 96 empty bands): 63 s on 16 vCPUs (Intel Xeon).", "Together these used 46 vCPU-minutes."]}}